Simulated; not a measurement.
{"formula": "Y5RhAu2", "space_group": "Pbam", "property": "relaxed structure and formation energy", "method": {"name": "r²SCAN", "program": "our DFT code", "known_error": "On alloys and other crystals with few anions or none in our tests, it missed measured formation enthalpies by 0.05 eV per atom and volumes by 1.5% on average. Its competing phases and elements may have used any of our builds. Put on one zero, their energies agreed within 0.13 meV per atom in nine of ten, but about one magnetic run in fifty ended in another state."}, "notes": ["A learned potential took the relaxation's first steps, and DFT finished it. No distortion of lower symmetry was looked for, except any that an order of spins or orbitals brings, so the crystal may be unstable against one.", "The values with spin–orbit coupling rest on a further run, with no atom moved. All the others leave it out. In our tests on six compounds, our DFT code and VASP differed by 0.01 eV per atom on average in the coupling's effect on the formation energy.", "The hull is built from a list of measured and predicted phases of these elements, in the same method. Most of those were relaxed by a learned potential and then loosely by DFT, which in a few left the potential's cell as it was.", "In our tests the cohesive energies of 22 transition metals missed by 0.4 eV per atom on average, and a compound carries its elements' errors in proportion.", "The states at the Fermi level are averaged over about 0.1 eV.", "A label such as Y1 counts that element's sites, in the structure's order.", "The formation energy is relative to hcp Y (ferromagnetic in r²SCAN, unlike the real metal; the moments lower that metal by about 40 meV per Y atom), fcc Rh and fcc Au.", "Our list of phases has no other structure of this formula, so none was compared."], "structure": {"cell": {"a": 7.34, "b": 11.593, "c": 4.746}, "sites": [["Y", "2a", 0, 0, 0], ["Y", "4g", 0.153, 0.2962, 0], ["Y", "4h", 0.182, 0.5871, 0.5], ["Rh", "2c", 0, 0.5, 0], ["Au", "4h", 0.0674, 0.8383, 0.5]], "relaxed_in": "r²SCAN", "before_relaxation": {"source": "a calculated one from the Alexandria database", "space_group": "Pbam", "cell": {"a": 7.289, "b": 11.678, "c": 4.799}, "sites": [["Y", "2a", 0, 0, 0], ["Y", "4g", 0.1528, 0.2933, 0], ["Y", "4h", 0.1801, 0.5873, 0.5], ["Rh", "2c", 0, 0.5, 0], ["Au", "4h", 0.0703, 0.8391, 0.5]]}}, "values": {"formation_energy_eV_per_atom": -0.74, "energy_above_hull_meV_per_atom": 19, "cohesive_energy_eV_per_atom": 4.85, "band_gap_eV": 0.0, "states_at_fermi_level_per_eV_per_atom": 0.8, "unenhanced_sommerfeld_coefficient_mJ_per_K2_per_mol_of_atoms": 1.88, "density_g_per_cm3": 7.74, "volume_Å3_per_atom": 25.24, "magnetic_order": "none", "formation_energy_with_spin_orbit_eV_per_atom": -0.765, "band_gap_with_spin_orbit_eV": 0.0, "states_at_fermi_level_with_spin_orbit_per_eV_per_atom": 0.71, "dimensions_of_bonding": 3, "is_polar": false, "nearest_neighbours_Å": {"Y–Rh": 2.62, "Y–Au": 2.96}, "neighbours": {"Y1": "4 Au at 3.06 Å, 8 Y (2 at 3.47, 4 at 3.48 and 2 at 3.61 Å) and 2 Rh at 3.67 Å", "Y2": "1 Rh at 2.62 Å, 4 Au (2 at 3.17 and 2 at 3.27 Å) and 6 Y at 3.47 to 3.67 Å", "Y3": "2 Rh at 2.90 Å, 3 Au (1 at 2.96, 1 at 3.03 and 1 at 3.42 Å) and 7 Y at 3.35 to 3.67 Å", "Rh": "8 Y (2 at 2.62, 4 at 2.90 and 2 at 3.67 Å)", "Au": "9 Y at 2.96 to 3.42 Å"}, "shortest_distances_of_other_pairs_Å": {"Au–Au": 3.88}, "lowest_mixture_of_other_formulas": [{"formula": "Y2Au", "space_group": "Pnma", "share_of_atoms": 0.5, "formation_energy_eV_per_atom": -0.709, "structure_is_from": "the Materials Project"}, {"formula": "Y5Rh3", "space_group": "P4/ncc", "share_of_atoms": 0.333, "formation_energy_eV_per_atom": -0.737, "structure_is_by_analogy": true}, {"formula": "YAu", "space_group": "Cmcm", "share_of_atoms": 0.167, "formation_energy_eV_per_atom": -0.957, "structure_is_from": "the Materials Project"}], "energy_above_that_mixture_meV_per_atom": 19}, "notes_on_the_results": {"notes": ["No lower state came from starting with parallel or opposed spins."]}, "run_times": {"relaxation_and_ground_state": ["The learned potential PET-MAD, first guess at the structure, which DFT may not use (16 atoms): 9 s on 4 vCPUs (Intel Xeon).", "Our DFT code, r²SCAN single point, 2 runs (16 atoms): 34 s (96 k-points, light settings) and 37 s (24 k-points, spin-polarised) on 4 vCPUs (Intel Xeon).", "Our DFT code, r²SCAN single point, 10 runs: from 8 s (16 atoms, 210 k-points) to 53 s (32 atoms, 48 k-points, spin-polarised, light settings) on 16 vCPUs, summing to 4.5 min.", "Our DFT code, r²SCAN relaxation (16 atoms, 96 k-points, 6 steps): 32 s on 16 vCPUs (Intel Xeon).", "Our DFT code, r²SCAN single point with band energies (16 atoms, 126 k-points, bands at 138 k-points): 30 s on 16 vCPUs (Intel Xeon).", "Our DFT code, r²SCAN single point with density of states (16 atoms, 72 k-points, 576-point k-mesh for the density of states): 16 s on 16 vCPUs (AMD EPYC).", "Our DFT code, r²SCAN+SOC single point with density of states (16 atoms, 72 k-points, 576-point k-mesh for the density of states): 61 s on 16 vCPUs (AMD EPYC).", "Together these used 1.9 vCPU-hours."]}}